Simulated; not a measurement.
{"formula": "Zr3Ir2Sn3", "space_group": "P-62m", "property": "Bader charges", "method": {"name": "r²SCAN, with Bader's analysis of the density", "program": "our DFT code", "known_error": "In our tests on over 100 crystals, our DFT code's and VASP's mean charges of an element differed by 0.01 e in the median, and by about 0.3 e at most, in perchlorates, where our DFT code's match a calculation with all the electrons."}, "notes": ["A Bader charge is not an oxidation state: in a salt it's usually smaller, and in an alloy it also counts how the atoms share the space.", "Our own script averages the atoms' charges, and gives any maximum of the density on a bond between two like atoms of a non-metal or metalloid to those atoms.", "Electrons between the atoms, as in an electride, count as an atom's unless the density has a maximum there.", "The values leave out spin–orbit coupling."], "values": {"mean_charges_e": {"Zr": 1.58, "Ir": -1.76, "Sn": -0.41}, "mean_basin_volumes_Å3": {"Zr": 14.0, "Ir": 23.6, "Sn": 24.2}}, "structure": {"cell": {"a": 7.592, "c": 3.243}, "sites": [["Zr", "3f", 0.3924, 0, 0], ["Ir", "2d", "1/3", "2/3", 0.5], ["Sn", "3g", 0.7468, 0, 0.5]], "relaxed_in": "r²SCAN", "starting_structure": "a calculated one from the Alexandria database"}, "ground_state": {"method": "r²SCAN", "program": "our DFT code", "energy_above_hull_meV_per_atom": 94, "magnetic_order": "none"}, "run_times": {"this_property": ["Our DFT code, r²SCAN single point with Bader charges (8 atoms, 735 k-points): 49 s on 4 vCPUs (Intel Xeon)."]}}